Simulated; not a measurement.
{"material": "amorphous Ti₀.₈Y₀.₂O₁.₆₃N₀.₁₈ on 4H-SiC", "family": "amorphous insulators on GaN and silicon carbide", "design": {"channel": "4H-SiC", "host": "Ti", "guest": "Y", "share": 0.2, "nitrogen": 0.1}, "what": "one periodic stack of amorphous Ti₀.₈Y₀.₂O₁.₆₃N₀.₁₈ and 4H-SiC(0001), with two interfaces", "formula": "Ti28Y7C120H24N7O68Si120", "method": "Quenched from the melt with the learned potential PET-MAD, and partly relaxed in r²SCAN with the channel's inner planes held. The barriers use this stack's line-up, HSE06 edges for the channel, and dielectric-dependent PBE0 edges for the vibrating glass. The channel is two mirrored halves, whose backs are capped with hydrogen and face each other across a gap.", "check_against_measurements": {"summary": "Barriers for holes were compared with 18 photoemission values from three groups, mostly of simple oxides on GaN. A change of insulator within one group's values was 0.63 eV off, against 1.03 eV for predicting no change, but among the metal oxides alone it was hardly better than predicting no change. Barriers for electrons failed the same check (1.6 eV off, no better than no change), and oxynitrides, the interface's own dipole and the other properties are unchecked.", "properties": {"barrier for holes": {"bar": "missed, with an error in a change of 0.63 eV, where 0.5 was allowed and predicting no change gives 1.03", "least_change_taken_as_resolved": "0.65 eV"}}, "failed": {"barrier for electrons": "an error in a change of 1.63 eV, against a bar of 0.50 and 1.60 for predicting no change"}}, "known_limit": "Against 12 measured cases on GaN and SiC, ten of this method's conduction edges were within about 0.8 eV, as often high as low. MgO's was about 3 eV too low, and that of an oxide of Al and Ti 1.5 eV too high. So a change in the barrier for electrons between insulators was no better than predicting none.", "caveats": ["By our own rule, a cell is partly crystallised if its cations' strongest Bragg peak is over half a perfect crystal's. Glassy ones have 0.15 to 0.4 of it, and some lie between.", "The hybrid's gaps of these glasses can miss those of real films by about 2 eV either way. Silica's is 9.9 eV against a measured 8.9 (Afanas'ev and Stesmans, 2000), and MgO's barriers on GaN are 2.3 eV for holes and 0.1 for electrons, against a measured 1.2 and 2.8 (Supardan and colleagues, 2019)."], "quench_ps": 14.1, "partly_crystallised": false, "strongest_bragg_peak_of_the_cations": 0.393, "barriers_ev": {"electrons": -0.555, "holes": 1.36}, "r2scan_gap_at_one_k_point_ev": 1.661, "largest_force_left_ev_angstrom": 0.073, "structure_from_learned_potential": {"lattice_angstrom": [[9.228, 5.328, 0.0], [-9.228, 5.328, 0.0], [0.0, 0.0, 43.39]], "sites_fractional": [["Si", 0.0026, 0.5048, 0.6311], ["Si", 0.1696, 0.8452, 0.6332], ["Si", 0.0034, 0.0068, 0.6327], ["Si", 0.1693, 0.3388, 0.6315], ["Si", 0.3321, 0.6698, 0.6324], ["Si", 0.3367, 0.1733, 0.6326], ["Si", 0.5009, 0.5044, 0.632], ["Si", 0.6686, 0.8366, 0.632], ["Si", 0.5023, 0.0028, 0.6308], ["Si", 0.6715, 0.339, 0.6303], ["Si", 0.8351, 0.6725, 0.6301], ["Si", 0.8381, 0.1708, 0.632], ["C", 0.1679, 0.6746, 0.6183], ["C", 0.3366, 0.0068, 0.6175], ["C", 0.1698, 0.1718, 0.6175], ["C", 0.3344, 0.5046, 0.6171], ["C", 0.4999, 0.8347, 0.6173], ["C", 0.5026, 0.3377, 0.6177], ["C", 0.6667, 0.6691, 0.6169], ["C", 0.8362, 0.0035, 0.6176], ["C", 0.6703, 0.1701, 0.6173], ["C", 0.8371, 0.5055, 0.6165], ["C", 0.0027, 0.8404, 0.6174], ["C", 0.0032, 0.3382, 0.6168], ["Si", 0.1669, 0.6684, 0.5741], ["Si", 0.3336, 0.0012, 0.5739], ["Si", 0.167, 0.1674, 0.5739], ["Si", 0.3334, 0.5008, 0.5737], ["Si", 0.4997, 0.833, 0.5738], ["Si", 0.5, 0.3338, 0.5738], ["Si", 0.6662, 0.6669, 0.5736], ["Si", 0.834, 0.0005, 0.5739], ["Si", 0.6673, 0.167, 0.5736], ["Si", 0.8341, 0.5009, 0.5732], ["Si", 0.0007, 0.835, 0.5738], ["Si", 0.0006, 0.334, 0.5735], ["C", 0.1667, 0.5, 0.5592], ["C", 0.3333, 0.8333, 0.5592], ["C", 0.1667, 1.0, 0.5592], ["C", 0.3333, 0.3333, 0.5592], ["C", 0.5, 0.6667, 0.5592], ["C", 0.5, 0.1667, 0.5592], ["C", 0.6667, 0.5, 0.5592], ["C", 0.8333, 0.8333, 0.5592], ["C", 0.6667, 1.0, 0.5592], ["C", 0.8333, 0.3333, 0.5592], ["C", 0.0, 0.6667, 0.5592], ["C", 0.0, 0.1667, 0.5592], ["Si", 0.1667, 0.5, 0.5155], ["Si", 0.3333, 0.8333, 0.5155], ["Si", 0.1667, 1.0, 0.5155], ["Si", 0.3333, 0.3333, 0.5155], ["Si", 0.5, 0.6667, 0.5155], ["Si", 0.5, 0.1667, 0.5155], ["Si", 0.6667, 0.5, 0.5155], ["Si", 0.8333, 0.8333, 0.5155], ["Si", 0.6667, 1.0, 0.5155], ["Si", 0.8333, 0.3333, 0.5155], ["Si", 0.0, 0.6667, 0.5155], ["Si", 0.0, 0.1667, 0.5155], ["C", 0.1667, 0.6667, 0.501], ["C", 0.3333, 0.0, 0.501], ["C", 0.1667, 0.1667, 0.501], ["C", 0.3333, 0.5, 0.501], ["C", 0.5, 0.8333, 0.501], ["C", 0.5, 0.3333, 0.501], ["C", 0.6667, 0.6667, 0.501], ["C", 0.8333, 0.0, 0.501], ["C", 0.6667, 0.1667, 0.501], ["C", 0.8333, 0.5, 0.501], ["C", 0.0, 0.8333, 0.501], ["C", 0.0, 0.3333, 0.501], ["Si", 0.1667, 0.6667, 0.4575], ["Si", 0.3333, 0.0, 0.4575], ["Si", 0.1667, 0.1667, 0.4575], ["Si", 0.3333, 0.5, 0.4575], ["Si", 0.5, 0.8333, 0.4575], ["Si", 0.5, 0.3333, 0.4575], ["Si", 0.6667, 0.6667, 0.4575], ["Si", 0.8333, 0.0, 0.4575], ["Si", 0.6667, 0.1667, 0.4575], ["Si", 0.8333, 0.5, 0.4575], ["Si", 0.0, 0.8333, 0.4575], ["Si", 0.0, 0.3333, 0.4575], ["C", 1.0, 0.5, 0.4431], ["C", 0.1667, 0.8333, 0.4431], ["C", 0.0, 0.0, 0.4431], ["C", 0.1667, 0.3333, 0.4431], ["C", 0.3333, 0.6667, 0.4431], ["C", 0.3333, 0.1667, 0.4431], ["C", 0.5, 0.5, 0.4431], ["C", 0.6667, 0.8333, 0.4431], ["C", 0.5, 1.0, 0.4431], ["C", 0.6667, 0.3333, 0.4431], ["C", 0.8333, 0.6667, 0.4431], ["C", 0.8333, 0.1667, 0.4431], ["Si", 1.0, 0.5, 0.3995], ["Si", 0.1667, 0.8333, 0.3995], ["Si", 0.0, 0.0, 0.3995], ["Si", 0.1667, 0.3333, 0.3995], ["Si", 0.3333, 0.6667, 0.3995], ["Si", 0.3333, 0.1667, 0.3995], ["Si", 0.5, 0.5, 0.3995], ["Si", 0.6667, 0.8333, 0.3995], ["Si", 0.5, 1.0, 0.3995], ["Si", 0.6667, 0.3333, 0.3995], ["Si", 0.8333, 0.6667, 0.3995], ["Si", 0.8333, 0.1667, 0.3995], ["C", 0.1667, 0.6667, 0.3849], ["C", 0.3333, 0.0, 0.3849], ["C", 0.1667, 0.1667, 0.3849], ["C", 0.3333, 0.5, 0.3849], ["C", 0.5, 0.8333, 0.3849], ["C", 0.5, 0.3333, 0.3849], ["C", 0.6667, 0.6667, 0.3849], ["C", 0.8333, 0.0, 0.3849], ["C", 0.6667, 0.1667, 0.3849], ["C", 0.8333, 0.5, 0.3849], ["C", 0.0, 0.8333, 0.3849], ["C", 0.0, 0.3333, 0.3849], ["H", 0.1667, 0.6667, 0.3603], ["H", 0.3333, 0.0, 0.3603], ["H", 0.1667, 0.1667, 0.3603], ["H", 0.3333, 0.5, 0.3603], ["H", 0.5, 0.8333, 0.3603], ["H", 0.5, 0.3333, 0.3603], ["H", 0.6667, 0.6667, 0.3603], ["H", 0.8333, 0.0, 0.3603], ["H", 0.6667, 0.1667, 0.3603], ["H", 0.8333, 0.5, 0.3603], ["H", 0.0, 0.8333, 0.3603], ["H", 0.0, 0.3333, 0.3603], ["Si", 0.9967, 0.5047, 0.9985], ["Si", 0.1685, 0.8342, 0.0006], ["Si", 0.0016, 0.0043, 0.0003], ["Si", 0.1645, 0.3375, 0.0], ["Si", 0.3325, 0.6697, 1.0], ["Si", 0.3326, 0.1686, 0.0005], ["Si", 0.4947, 0.505, 0.9997], ["Si", 0.6679, 0.8356, 0.9993], ["Si", 0.5013, 0.0026, 0.0007], ["Si", 0.661, 0.3346, 0.9992], ["Si", 0.8334, 0.6722, 0.9998], ["Si", 0.8315, 0.169, 0.9998], ["C", 0.1653, 0.6674, 0.0145], ["C", 0.3341, 0.0017, 0.0147], ["C", 0.1667, 0.1698, 0.0144], ["C", 0.3305, 0.5035, 0.015], ["C", 0.5013, 0.8358, 0.0143], ["C", 0.4968, 0.3374, 0.0141], ["C", 0.6659, 0.669, 0.014], ["C", 0.8338, 0.0025, 0.0142], ["C", 0.6657, 0.1698, 0.0144], ["C", 0.8295, 0.5024, 0.0134], ["C", 0.0019, 0.8366, 0.0144], ["C", 0.9964, 0.337, 0.0138], ["Si", 0.1663, 0.6663, 0.0579], ["Si", 0.3335, 0.0001, 0.0582], ["Si", 0.1667, 0.1672, 0.058], ["Si", 0.3328, 0.5007, 0.0581], ["Si", 0.5004, 0.8337, 0.0579], ["Si", 0.4994, 0.3343, 0.0578], ["Si", 0.6665, 0.667, 0.0578], ["Si", 0.8334, 0.0003, 0.0579], ["Si", 0.6667, 0.1673, 0.058], ["Si", 0.8326, 0.5002, 0.0575], ["Si", 0.0003, 0.8338, 0.058], ["Si", 0.9992, 0.3342, 0.0576], ["C", 0.1667, 0.5, 0.0724], ["C", 0.3333, 0.8333, 0.0724], ["C", 0.1667, 1.0, 0.0724], ["C", 0.3333, 0.3333, 0.0724], ["C", 0.5, 0.6667, 0.0724], ["C", 0.5, 0.1667, 0.0724], ["C", 0.6667, 0.5, 0.0724], ["C", 0.8333, 0.8333, 0.0724], ["C", 0.6667, 1.0, 0.0724], ["C", 0.8333, 0.3333, 0.0724], ["C", 0.0, 0.6667, 0.0724], ["C", 0.0, 0.1667, 0.0724], ["Si", 0.1667, 0.5, 0.1161], ["Si", 0.3333, 0.8333, 0.1161], ["Si", 0.1667, 1.0, 0.1161], ["Si", 0.3333, 0.3333, 0.1161], ["Si", 0.5, 0.6667, 0.1161], ["Si", 0.5, 0.1667, 0.1161], ["Si", 0.6667, 0.5, 0.1161], ["Si", 0.8333, 0.8333, 0.1161], ["Si", 0.6667, 1.0, 0.1161], ["Si", 0.8333, 0.3333, 0.1161], ["Si", 0.0, 0.6667, 0.1161], ["Si", 0.0, 0.1667, 0.1161], ["C", 0.1667, 0.6667, 0.1306], ["C", 0.3333, 0.0, 0.1306], ["C", 0.1667, 0.1667, 0.1306], ["C", 0.3333, 0.5, 0.1306], ["C", 0.5, 0.8333, 0.1306], ["C", 0.5, 0.3333, 0.1306], ["C", 0.6667, 0.6667, 0.1306], ["C", 0.8333, 0.0, 0.1306], ["C", 0.6667, 0.1667, 0.1306], ["C", 0.8333, 0.5, 0.1306], ["C", 0.0, 0.8333, 0.1306], ["C", 0.0, 0.3333, 0.1306], ["Si", 0.1667, 0.6667, 0.1741], ["Si", 0.3333, 0.0, 0.1741], ["Si", 0.1667, 0.1667, 0.1741], ["Si", 0.3333, 0.5, 0.1741], ["Si", 0.5, 0.8333, 0.1741], ["Si", 0.5, 0.3333, 0.1741], ["Si", 0.6667, 0.6667, 0.1741], ["Si", 0.8333, 0.0, 0.1741], ["Si", 0.6667, 0.1667, 0.1741], ["Si", 0.8333, 0.5, 0.1741], ["Si", 0.0, 0.8333, 0.1741], ["Si", 0.0, 0.3333, 0.1741], ["C", 1.0, 0.5, 0.1885], ["C", 0.1667, 0.8333, 0.1885], ["C", 0.0, 0.0, 0.1885], ["C", 0.1667, 0.3333, 0.1885], ["C", 0.3333, 0.6667, 0.1885], ["C", 0.3333, 0.1667, 0.1885], ["C", 0.5, 0.5, 0.1885], ["C", 0.6667, 0.8333, 0.1885], ["C", 0.5, 1.0, 0.1885], ["C", 0.6667, 0.3333, 0.1885], ["C", 0.8333, 0.6667, 0.1885], ["C", 0.8333, 0.1667, 0.1885], ["Si", 1.0, 0.5, 0.2321], ["Si", 0.1667, 0.8333, 0.2321], ["Si", 0.0, 0.0, 0.2321], ["Si", 0.1667, 0.3333, 0.2321], ["Si", 0.3333, 0.6667, 0.2321], ["Si", 0.3333, 0.1667, 0.2321], ["Si", 0.5, 0.5, 0.2321], ["Si", 0.6667, 0.8333, 0.2321], ["Si", 0.5, 1.0, 0.2321], ["Si", 0.6667, 0.3333, 0.2321], ["Si", 0.8333, 0.6667, 0.2321], ["Si", 0.8333, 0.1667, 0.2321], ["C", 0.1667, 0.6667, 0.2467], ["C", 0.3333, 0.0, 0.2467], ["C", 0.1667, 0.1667, 0.2467], ["C", 0.3333, 0.5, 0.2467], ["C", 0.5, 0.8333, 0.2467], ["C", 0.5, 0.3333, 0.2467], ["C", 0.6667, 0.6667, 0.2467], ["C", 0.8333, 0.0, 0.2467], ["C", 0.6667, 0.1667, 0.2467], ["C", 0.8333, 0.5, 0.2467], ["C", 0.0, 0.8333, 0.2467], ["C", 0.0, 0.3333, 0.2467], ["H", 0.1667, 0.6667, 0.2713], ["H", 0.3333, 0.0, 0.2713], ["H", 0.1667, 0.1667, 0.2713], ["H", 0.3333, 0.5, 0.2713], ["H", 0.5, 0.8333, 0.2713], ["H", 0.5, 0.3333, 0.2713], ["H", 0.6667, 0.6667, 0.2713], ["H", 0.8333, 0.0, 0.2713], ["H", 0.6667, 0.1667, 0.2713], ["H", 0.8333, 0.5, 0.2713], ["H", 0.0, 0.8333, 0.2713], ["H", 0.0, 0.3333, 0.2713], ["O", 0.8649, 0.1287, 0.8015], ["O", 0.6687, 0.8577, 0.8434], ["O", 0.8195, 0.6754, 0.8433], ["Ti", 0.4274, 0.9476, 0.7683], ["Y", 0.4975, 0.66, 0.8198], ["Ti", 0.9941, 0.1616, 0.6979], ["O", 0.3777, 0.1902, 0.7835], ["O", 0.9921, 0.3409, 0.7152], ["Ti", 0.3628, 0.0695, 0.8704], ["Ti", 0.8213, 0.9624, 0.8701], ["Y", 0.5151, 0.731, 0.7039], ["O", 0.318, 0.5001, 0.7169], ["O", 0.3408, 0.6848, 0.9622], ["O", 0.7895, 0.1239, 0.8657], ["O", 0.4859, 0.4961, 0.6696], ["O", 0.524, 0.4987, 0.8466], ["O", 0.6577, 0.1637, 0.9129], ["O", 0.0032, 0.4976, 0.6693], ["O", 0.4241, 0.8231, 0.7998], ["Ti", 0.1804, 0.0038, 0.7024], ["Ti", 0.4546, 0.6251, 0.9313], ["O", 0.0587, 0.591, 0.8459], ["N", 0.1905, 0.1915, 0.7218], ["Ti", 0.0367, 0.219, 0.8225], ["Ti", 0.2157, 0.7585, 0.8219], ["Ti", 0.307, 0.2838, 0.7623], ["O", 0.502, 0.9984, 0.6683], ["O", 0.4805, 0.5216, 0.9626], ["O", 0.9142, 0.4072, 0.7682], ["O", 0.8213, 0.1574, 0.9619], ["N", 0.3132, 0.178, 0.845], ["O", 0.9917, 0.0642, 0.8518], ["Ti", 0.5087, 0.1819, 0.9335], ["Ti", 0.9906, 0.6592, 0.9322], ["Ti", 0.1645, 0.5373, 0.8739], ["O", 0.8549, 0.1796, 0.6694], ["O", 0.5899, 0.106, 0.7813], ["N", 0.5157, 0.9167, 0.7323], ["Ti", 0.3499, 0.3475, 0.698], ["Ti", 0.6653, 0.9912, 0.9366], ["O", 0.5069, 0.0042, 0.962], ["O", 0.847, 0.6961, 0.9618], ["O", 0.1763, 0.8307, 0.9625], ["O", 0.1752, 0.8785, 0.6703], ["N", 0.0165, 0.6608, 0.7928], ["Y", 0.8099, 0.1749, 0.7548], ["O", 0.1624, 0.6837, 0.9094], ["O", 0.007, 0.0056, 0.962], ["O", 0.1464, 0.3616, 0.862], ["Ti", 0.9969, 0.5863, 0.7516], ["O", 0.9888, 0.5226, 0.9611], ["O", 0.9498, 0.387, 0.8945], ["O", 0.0216, 0.857, 0.7227], ["O", 0.6929, 0.7141, 0.7876], ["Y", 0.5632, 0.3272, 0.8235], ["O", 0.3344, 0.1841, 0.671], ["Ti", 0.8285, 0.3801, 0.6963], ["O", 0.6744, 0.6752, 0.7264], ["O", 0.2562, 0.9161, 0.7897], ["N", 0.8505, 0.5422, 0.7208], ["O", 0.333, 0.1543, 0.9626], ["Y", 0.0202, 0.2577, 0.9257], ["O", 0.6344, 0.3183, 0.9621], ["O", 0.4932, 0.8321, 0.916], ["Ti", 0.1663, 0.5105, 0.6998], ["O", 0.6888, 0.2215, 0.7191], ["O", 0.0251, 0.8564, 0.9193], ["O", 0.0104, 0.9116, 0.8055], ["Ti", 0.7707, 0.2845, 0.8785], ["Y", 0.3453, 0.3624, 0.8819], ["O", 0.785, 0.3195, 0.8299], ["O", 0.0835, 0.4043, 0.8092], ["O", 0.6654, 0.8323, 0.6689], ["O", 0.6994, 0.4799, 0.7848], ["Ti", 0.706, 0.5823, 0.8783], ["O", 0.8368, 0.6806, 0.6674], ["O", 0.2276, 0.8984, 0.8468], ["O", 0.1542, 0.1964, 0.7944], ["O", 0.3418, 0.0275, 0.7255], ["O", 0.6916, 0.3505, 0.6678], ["O", 0.1609, 0.6306, 0.7292], ["O", 0.5311, 0.1193, 0.8516], ["O", 0.5485, 0.5657, 0.9043], ["Ti", 0.8468, 0.8467, 0.9344], ["O", 0.7837, 0.7916, 0.8945], ["O", 0.1571, 0.3377, 0.9634], ["O", 0.8363, 0.022, 0.9149], ["O", 0.4246, 0.4771, 0.7813], ["Ti", 0.8696, 0.7278, 0.8046], ["O", 0.0171, 0.0253, 0.671], ["Y", 0.6498, 0.0401, 0.8247], ["Ti", 0.1789, 0.0321, 0.9329], ["Ti", 0.9511, 0.4613, 0.8117], ["O", 0.4697, 0.3767, 0.7322], ["O", 0.8752, 0.0532, 0.7258], ["Ti", 0.3181, 0.8231, 0.9314], ["O", 0.1656, 0.1665, 0.9109], ["O", 0.318, 0.6585, 0.6705], ["O", 0.2835, 0.5144, 0.9088], ["O", 0.4575, 0.2519, 0.9019], ["O", 0.3145, 0.6679, 0.8483], ["O", 0.1722, 0.342, 0.67], ["O", 0.6837, 0.4014, 0.8705], ["Ti", 0.5139, 0.0553, 0.7078], ["Ti", 0.2091, 0.049, 0.8109], ["N", 0.6789, 0.8412, 0.959], ["Ti", 0.6059, 0.5441, 0.7616], ["Ti", 0.8475, 0.7086, 0.7079], ["N", 0.3263, 0.9916, 0.9144], ["O", 0.8433, 0.5828, 0.9077]]}, "structure_after_r2scan": {"lattice_angstrom": [[9.228, 5.328, 0.0], [-9.228, 5.328, 0.0], [0.0, 0.0, 43.39]], "sites_fractional": [["Si", 0.0028, 0.5023, 0.6311], ["Si", 0.1683, 0.841, 0.6322], ["Si", 0.0029, 0.0045, 0.6322], ["Si", 0.1686, 0.3356, 0.6311], ["Si", 0.3325, 0.6676, 0.6322], ["Si", 0.3355, 0.1703, 0.6319], ["Si", 0.5007, 0.502, 0.6319], ["Si", 0.6682, 0.8347, 0.632], ["Si", 0.5012, 0.0005, 0.6306], ["Si", 0.671, 0.3362, 0.6302], ["Si", 0.8344, 0.6692, 0.6303], ["Si", 0.8366, 0.1699, 0.6318], ["C", 0.168, 0.6718, 0.6182], ["C", 0.3357, 0.0041, 0.6172], ["C", 0.169, 0.1693, 0.6171], ["C", 0.3343, 0.5024, 0.6171], ["C", 0.4999, 0.8331, 0.6174], ["C", 0.5025, 0.3358, 0.6177], ["C", 0.6669, 0.6675, 0.6171], ["C", 0.8355, 0.0025, 0.6179], ["C", 0.6688, 0.1676, 0.617], ["C", 0.8369, 0.5033, 0.6166], ["C", 0.0011, 0.8374, 0.6173], ["C", 0.0025, 0.3359, 0.6167], ["Si", 0.1669, 0.6678, 0.574], ["Si", 0.3335, 0.0008, 0.5737], ["Si", 0.1669, 0.167, 0.5736], ["Si", 0.3335, 0.5005, 0.5737], ["Si", 0.4996, 0.8327, 0.5738], ["Si", 0.5002, 0.3336, 0.5738], ["Si", 0.6662, 0.6665, 0.5737], ["Si", 0.8338, 0.0004, 0.574], ["Si", 0.6671, 0.1665, 0.5735], ["Si", 0.8342, 0.5006, 0.5733], ["Si", 0.0002, 0.8343, 0.5737], ["Si", 0.0005, 0.3335, 0.5735], ["C", 0.1667, 0.5, 0.5592], ["C", 0.3333, 0.8333, 0.5592], ["C", 0.1667, 1.0, 0.5592], ["C", 0.3333, 0.3333, 0.5592], ["C", 0.5, 0.6667, 0.5592], ["C", 0.5, 0.1667, 0.5592], ["C", 0.6667, 0.5, 0.5592], ["C", 0.8333, 0.8333, 0.5592], ["C", 0.6667, 1.0, 0.5592], ["C", 0.8333, 0.3333, 0.5592], ["C", 0.0, 0.6667, 0.5592], ["C", 0.0, 0.1667, 0.5592], ["Si", 0.1667, 0.5, 0.5155], ["Si", 0.3333, 0.8333, 0.5155], ["Si", 0.1667, 1.0, 0.5155], ["Si", 0.3333, 0.3333, 0.5155], ["Si", 0.5, 0.6667, 0.5155], ["Si", 0.5, 0.1667, 0.5155], ["Si", 0.6667, 0.5, 0.5155], ["Si", 0.8333, 0.8333, 0.5155], ["Si", 0.6667, 1.0, 0.5155], ["Si", 0.8333, 0.3333, 0.5155], ["Si", 0.0, 0.6667, 0.5155], ["Si", 0.0, 0.1667, 0.5155], ["C", 0.1667, 0.6667, 0.501], ["C", 0.3333, 0.0, 0.501], ["C", 0.1667, 0.1667, 0.501], ["C", 0.3333, 0.5, 0.501], ["C", 0.5, 0.8333, 0.501], ["C", 0.5, 0.3333, 0.501], ["C", 0.6667, 0.6667, 0.501], ["C", 0.8333, 0.0, 0.501], ["C", 0.6667, 0.1667, 0.501], ["C", 0.8333, 0.5, 0.501], ["C", 0.0, 0.8333, 0.501], ["C", 0.0, 0.3333, 0.501], ["Si", 0.1667, 0.6667, 0.4575], ["Si", 0.3333, 0.0, 0.4575], ["Si", 0.1667, 0.1667, 0.4575], ["Si", 0.3333, 0.5, 0.4575], ["Si", 0.5, 0.8333, 0.4575], ["Si", 0.5, 0.3333, 0.4575], ["Si", 0.6667, 0.6667, 0.4575], ["Si", 0.8333, 0.0, 0.4575], ["Si", 0.6667, 0.1667, 0.4575], ["Si", 0.8333, 0.5, 0.4575], ["Si", 0.0, 0.8333, 0.4575], ["Si", 0.0, 0.3333, 0.4575], ["C", 1.0, 0.5, 0.4431], ["C", 0.1667, 0.8333, 0.4431], ["C", 0.0, 0.0, 0.4431], ["C", 0.1667, 0.3333, 0.4431], ["C", 0.3333, 0.6667, 0.4431], ["C", 0.3333, 0.1667, 0.4431], ["C", 0.5, 0.5, 0.4431], ["C", 0.6667, 0.8333, 0.4431], ["C", 0.5, 1.0, 0.4431], ["C", 0.6667, 0.3333, 0.4431], ["C", 0.8333, 0.6667, 0.4431], ["C", 0.8333, 0.1667, 0.4431], ["Si", 1.0, 0.5, 0.3995], ["Si", 0.1667, 0.8333, 0.3995], ["Si", 0.0, 0.0, 0.3995], ["Si", 0.1667, 0.3333, 0.3995], ["Si", 0.3333, 0.6667, 0.3995], ["Si", 0.3333, 0.1667, 0.3995], ["Si", 0.5, 0.5, 0.3995], ["Si", 0.6667, 0.8333, 0.3995], ["Si", 0.5, 1.0, 0.3995], ["Si", 0.6667, 0.3333, 0.3995], ["Si", 0.8333, 0.6667, 0.3995], ["Si", 0.8333, 0.1667, 0.3995], ["C", 0.1667, 0.6667, 0.3849], ["C", 0.3333, 0.0, 0.3849], ["C", 0.1667, 0.1667, 0.3849], ["C", 0.3333, 0.5, 0.3849], ["C", 0.5, 0.8333, 0.3849], ["C", 0.5, 0.3333, 0.3849], ["C", 0.6667, 0.6667, 0.3849], ["C", 0.8333, 0.0, 0.3849], ["C", 0.6667, 0.1667, 0.3849], ["C", 0.8333, 0.5, 0.3849], ["C", 0.0, 0.8333, 0.3849], ["C", 0.0, 0.3333, 0.3849], ["H", 0.1667, 0.6667, 0.3603], ["H", 0.3333, 0.0, 0.3603], ["H", 0.1667, 0.1667, 0.3603], ["H", 0.3333, 0.5, 0.3603], ["H", 0.5, 0.8333, 0.3603], ["H", 0.5, 0.3333, 0.3603], ["H", 0.6667, 0.6667, 0.3603], ["H", 0.8333, 0.0, 0.3603], ["H", 0.6667, 0.1667, 0.3603], ["H", 0.8333, 0.5, 0.3603], ["H", 0.0, 0.8333, 0.3603], ["H", 0.0, 0.3333, 0.3603], ["Si", 0.9953, 0.4983, 0.9991], ["Si", 0.1666, 0.8281, 0.0009], ["Si", 0.0, 0.9982, 0.0005], ["Si", 0.1635, 0.3313, 1.0], ["Si", 0.3307, 0.6627, 0.0004], ["Si", 0.3317, 0.1626, 0.0004], ["Si", 0.4938, 0.4989, 0.9998], ["Si", 0.6667, 0.829, 0.0], ["Si", 0.4997, 0.9962, 0.0009], ["Si", 0.6598, 0.3282, 0.9991], ["Si", 0.8317, 0.6652, 0.0003], ["Si", 0.83, 0.1624, 0.9998], ["C", 0.1641, 0.6621, 0.0147], ["C", 0.3329, 0.9965, 0.0147], ["C", 0.166, 0.1645, 0.0143], ["C", 0.3294, 0.4975, 0.015], ["C", 0.4995, 0.83, 0.0144], ["C", 0.4961, 0.3321, 0.0138], ["C", 0.6646, 0.6629, 0.0143], ["C", 0.8329, 0.9974, 0.0145], ["C", 0.6648, 0.1644, 0.0143], ["C", 0.828, 0.4964, 0.0136], ["C", 0.0002, 0.8312, 0.0145], ["C", 0.9955, 0.3312, 0.0137], ["Si", 0.1661, 0.6654, 0.058], ["Si", 0.3333, 0.9992, 0.0582], ["Si", 0.1666, 0.1663, 0.0579], ["Si", 0.3325, 0.4995, 0.0581], ["Si", 0.5001, 0.8327, 0.058], ["Si", 0.4992, 0.3334, 0.0577], ["Si", 0.6662, 0.6659, 0.0579], ["Si", 0.8333, 0.9995, 0.058], ["Si", 0.6665, 0.1665, 0.0579], ["Si", 0.832, 0.499, 0.0576], ["Si", 0.0001, 0.833, 0.0581], ["Si", 0.9989, 0.3331, 0.0575], ["C", 0.1667, 0.5, 0.0724], ["C", 0.3333, 0.8333, 0.0724], ["C", 0.1667, 1.0, 0.0724], ["C", 0.3333, 0.3333, 0.0724], ["C", 0.5, 0.6667, 0.0724], ["C", 0.5, 0.1667, 0.0724], ["C", 0.6667, 0.5, 0.0724], ["C", 0.8333, 0.8333, 0.0724], ["C", 0.6667, 1.0, 0.0724], ["C", 0.8333, 0.3333, 0.0724], ["C", 0.0, 0.6667, 0.0724], ["C", 0.0, 0.1667, 0.0724], ["Si", 0.1667, 0.5, 0.1161], ["Si", 0.3333, 0.8333, 0.1161], ["Si", 0.1667, 1.0, 0.1161], ["Si", 0.3333, 0.3333, 0.1161], ["Si", 0.5, 0.6667, 0.1161], ["Si", 0.5, 0.1667, 0.1161], ["Si", 0.6667, 0.5, 0.1161], ["Si", 0.8333, 0.8333, 0.1161], ["Si", 0.6667, 1.0, 0.1161], ["Si", 0.8333, 0.3333, 0.1161], ["Si", 0.0, 0.6667, 0.1161], ["Si", 0.0, 0.1667, 0.1161], ["C", 0.1667, 0.6667, 0.1306], ["C", 0.3333, 0.0, 0.1306], ["C", 0.1667, 0.1667, 0.1306], ["C", 0.3333, 0.5, 0.1306], ["C", 0.5, 0.8333, 0.1306], ["C", 0.5, 0.3333, 0.1306], ["C", 0.6667, 0.6667, 0.1306], ["C", 0.8333, 0.0, 0.1306], ["C", 0.6667, 0.1667, 0.1306], ["C", 0.8333, 0.5, 0.1306], ["C", 0.0, 0.8333, 0.1306], ["C", 0.0, 0.3333, 0.1306], ["Si", 0.1667, 0.6667, 0.1741], ["Si", 0.3333, 0.0, 0.1741], ["Si", 0.1667, 0.1667, 0.1741], ["Si", 0.3333, 0.5, 0.1741], ["Si", 0.5, 0.8333, 0.1741], ["Si", 0.5, 0.3333, 0.1741], ["Si", 0.6667, 0.6667, 0.1741], ["Si", 0.8333, 0.0, 0.1741], ["Si", 0.6667, 0.1667, 0.1741], ["Si", 0.8333, 0.5, 0.1741], ["Si", 0.0, 0.8333, 0.1741], ["Si", 0.0, 0.3333, 0.1741], ["C", 1.0, 0.5, 0.1885], ["C", 0.1667, 0.8333, 0.1885], ["C", 0.0, 0.0, 0.1885], ["C", 0.1667, 0.3333, 0.1885], ["C", 0.3333, 0.6667, 0.1885], ["C", 0.3333, 0.1667, 0.1885], ["C", 0.5, 0.5, 0.1885], ["C", 0.6667, 0.8333, 0.1885], ["C", 0.5, 1.0, 0.1885], ["C", 0.6667, 0.3333, 0.1885], ["C", 0.8333, 0.6667, 0.1885], ["C", 0.8333, 0.1667, 0.1885], ["Si", 1.0, 0.5, 0.2321], ["Si", 0.1667, 0.8333, 0.2321], ["Si", 0.0, 0.0, 0.2321], ["Si", 0.1667, 0.3333, 0.2321], ["Si", 0.3333, 0.6667, 0.2321], ["Si", 0.3333, 0.1667, 0.2321], ["Si", 0.5, 0.5, 0.2321], ["Si", 0.6667, 0.8333, 0.2321], ["Si", 0.5, 1.0, 0.2321], ["Si", 0.6667, 0.3333, 0.2321], ["Si", 0.8333, 0.6667, 0.2321], ["Si", 0.8333, 0.1667, 0.2321], ["C", 0.1667, 0.6667, 0.2467], ["C", 0.3333, 0.0, 0.2467], ["C", 0.1667, 0.1667, 0.2467], ["C", 0.3333, 0.5, 0.2467], ["C", 0.5, 0.8333, 0.2467], ["C", 0.5, 0.3333, 0.2467], ["C", 0.6667, 0.6667, 0.2467], ["C", 0.8333, 0.0, 0.2467], ["C", 0.6667, 0.1667, 0.2467], ["C", 0.8333, 0.5, 0.2467], ["C", 0.0, 0.8333, 0.2467], ["C", 0.0, 0.3333, 0.2467], ["H", 0.1667, 0.6667, 0.2713], ["H", 0.3333, 0.0, 0.2713], ["H", 0.1667, 0.1667, 0.2713], ["H", 0.3333, 0.5, 0.2713], ["H", 0.5, 0.8333, 0.2713], ["H", 0.5, 0.3333, 0.2713], ["H", 0.6667, 0.6667, 0.2713], ["H", 0.8333, 0.0, 0.2713], ["H", 0.6667, 0.1667, 0.2713], ["H", 0.8333, 0.5, 0.2713], ["H", 0.0, 0.8333, 0.2713], ["H", 0.0, 0.3333, 0.2713], ["O", 0.8448, 0.0824, 0.8006], ["O", 0.6576, 0.8222, 0.8445], ["O", 0.8105, 0.6448, 0.8439], ["Ti", 0.4165, 0.9083, 0.77], ["Y", 0.4933, 0.6239, 0.8196], ["Ti", 0.996, 0.1567, 0.6985], ["O", 0.364, 0.1604, 0.7814], ["O", 0.9957, 0.3349, 0.7151], ["Ti", 0.3543, 0.0339, 0.8713], ["Ti", 0.8114, 0.9307, 0.8707], ["Y", 0.5196, 0.7124, 0.7034], ["O", 0.3187, 0.4892, 0.7161], ["O", 0.3358, 0.6697, 0.9624], ["O", 0.7827, 0.0928, 0.8653], ["O", 0.4863, 0.4932, 0.6698], ["O", 0.5122, 0.4582, 0.846], ["O", 0.6515, 0.1409, 0.9131], ["O", 0.006, 0.4932, 0.6692], ["O", 0.4256, 0.7881, 0.7997], ["Ti", 0.1681, 0.9865, 0.7006], ["Ti", 0.4494, 0.6056, 0.9304], ["O", 0.0495, 0.5564, 0.846], ["N", 0.1814, 0.1821, 0.7213], ["Ti", 0.0149, 0.1736, 0.8213], ["Ti", 0.2107, 0.7192, 0.8247], ["Ti", 0.2963, 0.2602, 0.7605], ["O", 0.4983, 0.9951, 0.6682], ["O", 0.4801, 0.5116, 0.9625], ["O", 0.8969, 0.3591, 0.7694], ["O", 0.8184, 0.144, 0.9619], ["N", 0.2991, 0.1339, 0.8441], ["O", 0.9797, 0.0261, 0.8512], ["Ti", 0.5051, 0.1665, 0.9344], ["Ti", 0.9858, 0.6435, 0.9327], ["Ti", 0.1503, 0.4942, 0.8741], ["O", 0.8506, 0.1845, 0.6696], ["O", 0.5704, 0.0723, 0.7839], ["N", 0.5124, 0.8991, 0.7327], ["Ti", 0.3472, 0.3378, 0.6966], ["Ti", 0.6623, 0.9755, 0.9372], ["O", 0.5049, 0.9916, 0.9621], ["O", 0.8429, 0.6829, 0.9621], ["O", 0.1721, 0.8208, 0.9627], ["O", 0.1704, 0.8675, 0.6695], ["N", 0.0012, 0.6192, 0.7919], ["Y", 0.7769, 0.1286, 0.7547], ["O", 0.1559, 0.6659, 0.9109], ["O", 0.0038, 0.995, 0.962], ["O", 0.135, 0.3237, 0.863], ["Ti", 0.9905, 0.5386, 0.7515], ["O", 0.9852, 0.5113, 0.9617], ["O", 0.9433, 0.3576, 0.8944], ["O", 0.0132, 0.8442, 0.7216], ["O", 0.6909, 0.68, 0.7878], ["Y", 0.5522, 0.2886, 0.8234], ["O", 0.3312, 0.1788, 0.6703], ["Ti", 0.826, 0.3511, 0.6945], ["O", 0.6727, 0.6486, 0.7266], ["O", 0.2528, 0.8833, 0.7932], ["N", 0.8546, 0.5178, 0.7212], ["O", 0.3323, 0.1442, 0.9625], ["Y", 0.0159, 0.2321, 0.9269], ["O", 0.6334, 0.3073, 0.9618], ["O", 0.4879, 0.8101, 0.9161], ["Ti", 0.169, 0.5066, 0.6986], ["O", 0.6792, 0.2007, 0.7188], ["O", 0.0189, 0.8387, 0.9194], ["O", 0.0066, 0.8772, 0.8057], ["Ti", 0.7614, 0.2538, 0.8785], ["Y", 0.3376, 0.3334, 0.8819], ["O", 0.7717, 0.2823, 0.8299], ["O", 0.0661, 0.3616, 0.8107], ["O", 0.6645, 0.8294, 0.6689], ["O", 0.6801, 0.4362, 0.7844], ["Ti", 0.7013, 0.5539, 0.8788], ["O", 0.8347, 0.6699, 0.6679], ["O", 0.2406, 0.8489, 0.8529], ["O", 0.141, 0.1647, 0.7929], ["O", 0.3284, 0.0107, 0.7236], ["O", 0.6925, 0.3421, 0.6676], ["O", 0.1647, 0.6173, 0.7302], ["O", 0.5274, 0.0914, 0.854], ["O", 0.5378, 0.5399, 0.9034], ["Ti", 0.8423, 0.8314, 0.9354], ["O", 0.7736, 0.7649, 0.8962], ["O", 0.1561, 0.3284, 0.9633], ["O", 0.8299, 0.9997, 0.9151], ["O", 0.4163, 0.4515, 0.7801], ["Ti", 0.8653, 0.6949, 0.8046], ["O", 0.0169, 0.0216, 0.6705], ["Y", 0.6342, 0.0016, 0.8261], ["Ti", 0.1762, 0.011, 0.9337], ["Ti", 0.9367, 0.4223, 0.8116], ["O", 0.4613, 0.3527, 0.7311], ["O", 0.8684, 0.0389, 0.7241], ["Ti", 0.313, 0.8011, 0.932], ["O", 0.1622, 0.1446, 0.9114], ["O", 0.3204, 0.6543, 0.6705], ["O", 0.2756, 0.4908, 0.9083], ["O", 0.4534, 0.2295, 0.9015], ["O", 0.3023, 0.6206, 0.8467], ["O", 0.171, 0.3357, 0.6696], ["O", 0.6827, 0.3749, 0.8704], ["Ti", 0.5014, 0.0363, 0.7082], ["Ti", 0.2032, 0.0269, 0.8083], ["N", 0.6777, 0.8301, 0.9598], ["Ti", 0.5982, 0.5111, 0.761], ["Ti", 0.8465, 0.6819, 0.7086], ["N", 0.3235, 0.9729, 0.9157], ["O", 0.8374, 0.5596, 0.9081]]}, "definitions": "The barrier for holes is the channel's valence edge less the insulator's, and that for electrons is the insulator's conduction edge less the channel's. By our own rule, the glass's valence edge passes over one filled level for every 20 anions, which in oxides usually puts it 0.2 to 0.7 eV under the highest, and with nitrogen can put it further. Its conduction edge passes over up to as many empty levels that are spread over fewer than ten atoms.", "run_times": ["r²SCAN and HSE06 on the channel's crystal (8 atoms): 8 s on 16 vCPUs (Intel Xeon).", "melt, quench and vibrations of the glass with PET-MAD, 6 runs (104 atoms): 1,960 to 2,512 s each on 4 vCPUs (AMD EPYC).", "r²SCAN relaxation of the glass in the DFT code, 6 runs (104 atoms): 264 to 847 s each on 16 vCPUs (Intel Xeon).", "levels of the glass in the DFT code, once with HSE06 and twice with dielectric-dependent PBE0, 6 runs (104 atoms): 392 to 1,032 s each on 16 vCPUs (Intel Xeon).", "melt and quench of the insulator on the channel with PET-MAD, 10 runs (278 atoms): 1,164 to 3,029 s each on 16 vCPUs (AMD EPYC).", "r²SCAN relaxation of the stack in the DFT code, 10 runs (374 atoms): 220 to 716 s each on 16 vCPUs (Intel Xeon)."]}